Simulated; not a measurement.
{"formula": "ZnCO3", "space_group": "R-3c", "property": "the elastic constants, and the bulk, shear and Young's moduli", "method": {"name": "small strains, starting from the crystal as relaxed in SCAN", "program": "VASP 6.6.1", "run_in": "SCAN", "as_run": ["VASP strained the relaxed crystal, in SCAN."], "by_quantity": ["bulk modulus: SCAN, Hill's mean"], "in_general": "The cell is strained slightly along each independent direction, its atoms are relaxed, and the elastic constants are read from the stresses, in the ground state's own method and magnetic order. The moduli are Hill's means for a dense polycrystal at 0 K. They say how a perfect crystal gives at first, and nothing of when it yields or breaks. Our DFT code, VASP or ABINIT gives the forces and stresses, and our own scripts fit the constants to them. Outside our DFT code they also relax the atoms, and they correct VASP's stress for its cutoff."}, "notes": ["VASP strained the relaxed crystal, in SCAN."], "values": {"bulk_modulus_in_GPa": 138, "shear_modulus_in_GPa": 59, "Young's_modulus_in_GPa": 156}, "structure": {"cell": {"a": 4.64, "c": 14.903}, "sites": [["Zn", "6b", 0, 0, 0], ["C", "6a", 0, 0, 0.25], ["O", "18e", 0.2764, 0, 0.25]], "relaxed_in": "SCAN", "starting_structure": "a measured one from the Crystallography Open Database"}, "notes_on_the_results": {"notes": ["Elastic constants in GPa (atoms relaxed under strains of about 1%, x along a and y in the plane of a and b): C₁₁ = 267, C₁₂ = 118, C₁₃ = 85.9, C₃₃ = 173, C₄₄ = 46.8, C₁₄ = 7.2.", "A polycrystal, by Hill's mean: bulk modulus 138 GPa, shear modulus 59.3 GPa, Young's modulus 156 GPa, Poisson's ratio 0.31."]}, "run_times": {"this_calculation": ["The learned potential PET-OMat, finite-difference Hessian to precondition DFT's relaxation, 4 runs (10 atoms): 14 to 20 s each on 4 vCPUs (AMD EPYC), summing to 67 s.", "VASP, SCAN relaxation in a fixed cell for the elastic constants, 4 runs (10 atoms, 200 k-points): from 3.8 min (3 steps) to 4.7 min (4 steps) on 16 vCPUs, summing to 17 min.", "Together these used 4.5 vCPU-hours."]}}